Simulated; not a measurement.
{"formula": "Ca5Ag5Zn2", "space_group": "C2/m", "property": "relaxed structure and formation energy", "method": {"name": "r²SCAN", "program": "dft", "known_error": "On alloys and other crystals with few anions or none in our tests, it missed measured formation enthalpies by 0.05 eV per atom and volumes by 1.5% on average. Its competing phases and elements may have used any of our builds. Put on one zero, their energies agreed within 0.13 meV per atom in nine of ten, but about one magnetic run in fifty ended in another state."}, "notes": ["A learned potential took the relaxation's first steps, and DFT finished it. No distortion of lower symmetry was looked for, except any that an order of spins or orbitals brings, so the crystal may be unstable against one.", "The hull is built from a list of measured and predicted phases of these elements, in the same method. Most of those were relaxed by a learned potential and then loosely by DFT, which in a few left the potential's cell as it was.", "In our tests the cohesive energies of 22 transition metals missed by 0.4 eV per atom on average, and a compound carries its elements' errors in proportion.", "The states at the Fermi level are averaged over about 0.1 eV.", "A label such as Ca1 counts that element's sites, in the structure's order.", "The formation energy is relative to fcc Ca, fcc Ag and hcp Zn.", "Our list of phases has no other structure of this formula, so none was compared."], "structure": {"cell": {"a": 15.579, "b": 4.397, "c": 11.357, "beta": 130.27}, "sites": [["Ca", "2a", 0, 0, 0], ["Ca", "4i", 0.1053, 0, 0.4194], ["Ca", "4i", 0.206, 0, 0.8304], ["Ag", "2d", 0, 0.5, 0.5], ["Ag", "4i", 0.261, 0, 0.3299], ["Ag", "4i", 0.4424, 0, 0.1731], ["Zn", "4i", 0.3559, 0, 0.7387]], "relaxed_in": "r²SCAN", "before_relaxation": {"source": "a calculated one from the Alexandria database", "space_group": "C2/m", "cell": {"a": 15.619, "b": 4.54, "c": 11.146, "beta": 130.01}, "sites": [["Ca", "2a", 0, 0, 0], ["Ca", "4i", 0.1059, 0, 0.4205], ["Ca", "4i", 0.2043, 0, 0.8296], ["Ag", "2d", 0, 0.5, 0.5], ["Ag", "4i", 0.2591, 0, 0.3272], ["Ag", "4i", 0.4414, 0, 0.1734], ["Zn", "4i", 0.3552, 0, 0.7382]]}}, "values": {"formation_energy_eV_per_atom": -0.256, "energy_above_hull_meV_per_atom": 48, "cohesive_energy_eV_per_atom": 2.56, "band_gap_eV": 0.0, "states_at_fermi_level_per_eV_per_atom": 0.51, "unenhanced_sommerfeld_coefficient_mJ_per_K2_per_mol_of_atoms": 1.21, "density_g_per_cm3": 4.87, "volume_Å3_per_atom": 24.74, "magnetic_order": "none", "dimensions_of_bonding": 3, "is_polar": false, "nearest_neighbours_Å": {"Ag–Zn": 2.61, "Ag–Ag": 2.88, "Ca–Ag": 3.1, "Ca–Zn": 3.11}, "neighbours": {"Ca1": "4 Zn at 3.17 Å and 6 Ag (2 at 3.30 and 4 at 3.43 Å)", "Ca2": "7 Ag at 3.10 to 3.21 Å, 3 Zn (2 at 3.14 and 1 at 3.18 Å) and 1 Ca at 3.71 Å", "Ca3": "7 Ag (5 at 3.10 to 3.19 and 2 at 3.69 Å), 1 Zn at 3.11 Å and 4 Ca (1 at 3.71 and 3 at 3.84 Å)", "Ag1": "4 Ag (2 at 2.88 and 2 at 3.21 Å) and 8 Ca (4 at 3.21 and 4 at 3.69 Å) [distorted cuboctahedron]", "Ag2": "2 Zn at 2.63 Å, 1 Ag at 2.88 Å and 6 Ca (4 at 3.10, 1 at 3.18 and 1 at 3.30 Å)", "Ag3": "1 Zn at 2.61 Å, 7 Ca at 3.15 to 3.43 Å and 1 Ag at 3.21 Å", "Zn": "3 Ag (1 at 2.61 and 2 at 2.63 Å) and 6 Ca at 3.11 to 3.18 Å"}, "lowest_mixture_of_other_formulas": [{"formula": "CaAg", "space_group": "Cmcm", "share_of_atoms": 0.5, "formation_energy_eV_per_atom": -0.306, "structure_is_from": "the Materials Project"}, {"formula": "Ca2Ag3Zn", "space_group": "Cm", "share_of_atoms": 0.333, "formation_energy_eV_per_atom": -0.294, "structure_is_from": "OQMD"}, {"formula": "CaZn2", "space_group": "Imma", "share_of_atoms": 0.167, "formation_energy_eV_per_atom": -0.318, "structure_is_from": "the Materials Project"}], "energy_above_that_mixture_meV_per_atom": 48}, "notes_on_the_results": {"notes": ["No lower state came from starting with parallel or opposed spins."]}, "run_times": {"relaxation_and_ground_state": ["The learned potential PET-MAD, first guess at the structure, which DFT may not use (12 atoms): 21 s on 4 vCPUs (Intel Xeon).", "r²SCAN single point, 2 runs (12 atoms): 16 s (120 k-points, light settings) and 26 s (30 k-points, spin-polarised) on 4 vCPUs (AMD EPYC).", "r²SCAN single point, 9 runs (12 atoms): from 10 s to 38 s (both of those: 120 k-points, spin-polarised, light settings) on 16 vCPUs, summing to 2.5 min.", "r²SCAN relaxation (12 atoms, 160 k-points, 5 steps): 16 s on 16 vCPUs (AMD EPYC).", "r²SCAN single point with band energies (12 atoms, 160 k-points, bands at 225 k-points): 20 s on 16 vCPUs (AMD EPYC).", "Together these used 54 vCPU-minutes."]}}